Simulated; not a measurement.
{"formula": "FeWCl5", "space_group": "C2/c", "property": "refractive index and optical absorption", "method": {"name": "r²SCAN+U+rVV10 by independent particles, moved to HSE06's gap, without excitons, local fields, phonons or spin–orbit coupling", "program": "dft", "known_error": "We have no test on magnets, and in our tests on 54 other crystals with direct gaps over 1.2 eV, it missed the refractive index measured below the gap by 3% on average."}, "notes": ["In a magnet one shift for all transitions is crude, and those within an ion's own shell, which colour many such crystals, are missing. Local fields would lower the index and the absorption most for light polarised perpendicular to its layers. In our tests on four layered semiconductors, that index less the one within the layers was 0.2 to 0.6 too high, so a large birefringence may be half the real one, and a small one many times too small or of the wrong sign. If p, d or f levels of W form a band edge, spin–orbit coupling mixes them, which can brighten a weak or forbidden transition, though not one that parity forbids, and can shrink the spread between polarisations.", "Spin–orbit coupling, which is left out, may change the gap and this spectrum.", "The onsets share the error of HSE06's gap. In our tests on 44 magnetic insulators of 3d metals, HSE06 missed the measured gap, mostly an edge of absorption, by 0.7 eV on average, and was usually too wide.", "Coordinates of k are in the reciprocal axes of the conventional cell.", "The remaining notes are on the crystal's structure and ground state.", "The magnetic orders were compared without spin–orbit coupling, which is strong on W, and can change which is lowest.", "r²SCAN+U+rVV10 can choose the wrong magnetic order, or give one to a crystal that really has none."], "caution": "The crystal's structure or ground state is in some doubt; see the notes after the results.", "values": {"refractive_index_at_long_wavelengths": 1.97, "electronic_permittivity": 3.88, "refractive_index_at_589_nm": 2.03, "refractive_index_at_589_nm_by_polarisation": {"perpendicular to the ab plane": 1.96, "along a": 2.05, "along b": 2.06}, "birefringence_at_long_wavelengths": 0.084, "birefringence_at_589_nm": 0.101, "abbe_number": 22, "onset_of_direct_absorption_at_1_per_μm_eV": 3.02, "onset_above_band_gap_eV": 0.08, "onset_of_direct_absorption_at_10_per_μm_eV": 4.71, "direct_absorption_at_589_nm_per_μm": 0, "efficiency_of_an_ideal_solar_cell_0.5_μm_thick_by_direct_absorption_percent": 3.9}, "structure": {"cell": {"a": 6.289, "b": 17.773, "c": 11.828, "beta": 99.97}, "sites": [["Fe", "4e", 0, 0.0437, 0.25], ["Fe", "4e", 0, 0.6577, 0.25], ["W", "4e", 0, 0.2532, 0.25], ["W", "4e", 0, 0.448, 0.25], ["Cl", "8f", 0.1182, 0.3506, 0.1265], ["Cl", "8f", 0.1392, 0.0459, 0.6305], ["Cl", "8f", 0.1229, 0.4502, 0.6324], ["Cl", "8f", 0.1225, 0.1514, 0.1319], ["Cl", "8f", 0.1388, 0.2527, 0.6312]], "relaxed_in": "r²SCAN+U+rVV10 (U = 2.5 eV on Fe and 3 eV on W)", "starting_structure": "a measured one from the Crystallography Open Database"}, "ground_state": {"method": "r²SCAN+U+rVV10", "program": "dft", "energy_above_hull_meV_per_atom": 13, "magnetic_order": "ferrimagnetic"}, "notes_on_the_results": {"notes": ["Every transition is moved up by 0.04 eV, which makes the least direct gap 2.97 eV, as in HSE06. The band gap in HSE06 is 2.94 eV, and without a phonon or the flip of a spin nothing is absorbed between the two.", "The transition across r²SCAN+U+rVV10's least direct gap, at the zone-boundary point k = (0.5, 0.5, −0.5), is weak: its Kane energy 2|p|²/m is 0.03 eV, as a mean over polarisations. That is summed over the 2 transitions within about 0.03 eV of the lowest. The first transition at that point whose mean Kane energy is 1 eV or more lies 1.86 eV higher.", "Some polarisation reaches 1 per μm at 2.98 eV, and at 3.71 eV all of them do, a spread of 0.72 eV. The first polarisation lies at 36° from a and the last at 20° from c, 64° apart. In between, the strongest absorption falls back to 1.4 per μm, at 3.46 eV.", "Up to 10 eV, the mean ε₂, smoothed by 0.1 eV, has peaks of 1.4 at 4.8 eV, 3.1 at 6.1 eV and 4.3 at 7.2 eV.", "Sunlight (AM1.5G) offers 2.2 mA/cm² above the band gap of 2.94 eV, of which a film 500 nm thick on a mirror, with no reflection at its front, absorbs 1.6. With only the radiative loss of a perfect absorber with that gap, a film's efficiency would be 3.9%.", "The remaining notes are on the crystal's structure and ground state.", "Its cell's b ends 6% longer than in the measured structure from which it began, which is beyond the usual error.", "Its opposed Fe and W moments are equal, as in an antiferromagnet, and it counts as ferrimagnetic only because no symmetry relates their sites.", "A U works against bonds between atoms of Mo or W, and favours moments in their place. In this crystal, atoms of Mo or W have moments, and their polyhedra share edges or faces. Not all such neighbours really bond. But if these do, their moments, their couplings and the gap may be false, and a form with shorter bonds may be more stable.", "The gap in r²SCAN+U+rVV10 may be too narrow, but a U on Mo or W can also open a gap in a crystal that is really a metal."]}, "run_times": {"this_property": ["HSE06 single point with band energies, 2 runs (28 atoms, 12 k-points, bands at 4 k-points, spin-polarised): 73 s to 2.8 min each on 32 vCPUs.", "PBEsol+U single point, 2 runs (28 atoms, 5 k-points, spin-polarised): 14 to 21 s each on 4 vCPUs (AMD EPYC).", "PBEsol+U search for the lowest filling of the orbitals (28 atoms, 5 k-points, spin-polarised, light settings): 2.7 min on 4 vCPUs (AMD EPYC).", "r²SCAN+U+rVV10 single point with independent-particle optics (28 atoms, 72 k-points, 36-point k-mesh for the optics, 290 bands, k·p interpolation between the k-points, spin-polarised): 2.5 min on 16 vCPUs (AMD EPYC).", "r²SCAN+U+rVV10 single point with independent-particle optics (28 atoms, 72 k-points, 1 k-point for the optics, 94 empty bands, spin-polarised): 2.0 min on 16 vCPUs (AMD EPYC).", "Together these used 3.5 vCPU-hours."]}}